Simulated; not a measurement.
{"formula": "Eu2Sn", "space_group": "P6_3/mmc", "property": "relaxed structure and formation energy", "method": {"name": "r²SCAN", "program": "dft", "known_error": "On alloys and other crystals with few anions or none in our tests, it missed measured formation enthalpies by 0.05 eV per atom and volumes by 1.5% on average. Its competing phases and elements may have used any of our builds. Put on one zero, their energies agreed within 0.13 meV per atom in nine of ten, but about one magnetic run in fifty ended in another state."}, "notes": ["A learned potential took the relaxation's first steps, and DFT finished it. No distortion of lower symmetry was looked for, except any that an order of spins or orbitals brings, so the crystal may be unstable against one.", "The hull is built from a list of measured and predicted phases of these elements, in the same method. Most of those were relaxed by a learned potential and then loosely by DFT, which in a few left the potential's cell as it was.", "The states at the Fermi level are averaged over about 0.1 eV.", "A label such as Eu1 counts that element's sites, in the structure's order.", "So a metal's formation energy can be about 0.1 eV too high for each Sn atom, as our fit to measured intermetallics also finds, with a wide scatter. That changes its energy above the hull only where elemental Sn is a competing phase.", "r²SCAN can choose the wrong magnetic order in a metal."], "caution": "Some of these results are doubtful; see the notes after them.", "values": {"formation_energy_eV_per_atom": -0.74, "energy_above_hull_meV_per_atom": 0, "cohesive_energy_eV_per_atom": 3.28, "band_gap_eV": 0.0, "states_at_fermi_level_per_eV_per_atom": 0.39, "unenhanced_sommerfeld_coefficient_mJ_per_K2_per_mol_of_atoms": 0.92, "density_g_per_cm3": 7.26, "volume_Å3_per_atom": 32.22, "magnetic_order": "ferromagnetic", "kind_of_order_is_decided_in_this_method": false, "net_moment_μB_per_formula_unit": 14.04, "formation_energy_with_spin_orbit_eV_per_atom": -0.745, "band_gap_with_spin_orbit_eV": 0.0, "states_at_fermi_level_with_spin_orbit_per_eV_per_atom": null, "dimensions_of_bonding": 3, "is_polar": false, "nearest_neighbours_Å": {"Eu–Sn": 3.22, "Eu–Eu": 3.6}, "neighbours": {"Eu1": "8 Eu (2 at 3.60 and 6 at 3.69 Å) and 6 Sn at 3.69 Å", "Eu2": "5 Sn (3 at 3.22 and 2 at 3.60 Å) and 6 Eu at 3.69 Å", "Sn": "11 Eu (3 at 3.22, 2 at 3.60 and 6 at 3.69 Å)"}, "lowest_mixture_of_other_formulas": [{"formula": "Eu5Sn3", "space_group": "I4/mcm", "share_of_atoms": 0.667, "formation_energy_eV_per_atom": -0.759, "structure_is_by_analogy": true}, {"formula": "Eu3Sn", "space_group": "P6_3/mmc", "share_of_atoms": 0.333, "formation_energy_eV_per_atom": -0.55, "structure_is_from": "the Materials Project"}], "energy_above_that_mixture_meV_per_atom": -50}, "structure": {"cell": {"a": 5.571, "c": 7.193}, "sites": [["Eu", "2a", 0, 0, 0], ["Eu", "2c", "1/3", "2/3", 0.25], ["Sn", "2d", "1/3", "2/3", 0.75]], "relaxed_in": "r²SCAN", "before_relaxation": {"source": "a calculated one from the Open Quantum Materials Database", "space_group": "P6_3/mmc", "cell": {"a": 5.52, "c": 7.226}, "sites": [["Eu", "2a", 0, 0, 0], ["Eu", "2c", "1/3", "2/3", 0.25], ["Sn", "2d", "1/3", "2/3", 0.75]]}}, "notes_on_the_results": {"notes": ["The values with spin–orbit coupling rest on a further run, with no atom moved and the spins started along c. All the others leave it out. The states vary steeply with energy near the Fermi level, so their average can be far from the density at that level itself.", "The formation energy is relative to distorted bcc Eu (antiferromagnetic in r²SCAN) and grey Sn.", "Another structure of this formula, one from the Materials Project in space group Pnma, lies 1 meV per atom below the crystal, which counts as a tie, and its volume is about 2% larger.", "The relaxed crystal is itself among the listed phases, one built by analogy.", "The magnetic order is undecided, since the lowest states are too close to rank with confidence."]}, "run_times": {"relaxation_and_ground_state": ["The learned potential PET-OMat, first guess at the structure, which DFT may not use (6 atoms): 11 s on 4 vCPUs (AMD EPYC).", "r²SCAN single point, 9 runs (6 atoms, spin-polarised): from 10 s (4×4×4 k-mesh) to 55 s (1,008 k-points) on 4 vCPUs (Intel Xeon), summing to 3.1 min.", "r²SCAN single point, 7 runs (spin-polarised): from 13 s (12 atoms, 120 k-points, light settings) to 2.5 min (24 atoms, 252 k-points) on 16 vCPUs (Intel Xeon), summing to 4.8 min.", "r²SCAN relaxation, 3 runs (spin-polarised): from 15 s (6 atoms, 294 k-points, 4 steps) to 43 s (24 atoms, 54 k-points, 5 steps) on 16 vCPUs (Intel Xeon), summing to 85 s.", "r²SCAN single point with band energies (6 atoms, 1,008 k-points, bands at 109 k-points, spin-polarised): 26 s on 16 vCPUs (Intel Xeon).", "r²SCAN single point with density of states (6 atoms, 108 k-points, 864-point k-mesh for the density of states, spin-polarised): 20 s on 4 vCPUs (Intel Xeon).", "r²SCAN+SOC single point with density of states (6 atoms, 108 k-points, 864-point k-mesh for the density of states): 41 s on 16 vCPUs (Intel Xeon).", "Together these used 2.2 vCPU-hours."]}}